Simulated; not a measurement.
{"series": "A molecule breaks one of a surface atom's bonds (the etchant: H₂O; the proton's relay: none; the surface: amorphous Si₃N₄ with 4.3 NH₂ and 4.3 NH per nm²; the site: 2; the atom's end groups at first: (OH); the kind of bond: one to the solid; the earlier steps' gas: H₂O)", "what_changes": "the number of earlier steps on that atom, and where an atom has unlike bonds the one that breaks", "about": "These values are gathered from the members' own records, and the series may have further members that aren't given here. A pair of members is compared in the methods that have both. The methods disagree on it if two put it in opposite orders, each by more than any stated margin, and it's otherwise too close to tell if one is within that margin. Signs are counted likewise. A percentage is null where the mean size is within the margin. Agreement between methods doesn't show that they're right.", "quantities": [{"quantity": "the adsorption energy, in eV", "methods_and_checks": ["Plane-wave PAW DFT on slabs in VASP 6.6.1, with no zero-point terms. A learned potential proposed the structures, r²SCAN+rVV10 converged them, and any other method is a single point on those. Where 17 saddles from the same search were set against experiments, mostly for small molecules on silicon and metals, r²SCAN+rVV10's energy from the gas was off by 0.38 eV on average (70% of their mean size), and too low in 16. Against seven measured activation energies of eliminations from silanes, halodisilanes and germanes in the gas, r²SCAN+rVV10 with zero-point terms was off by 0.18 eV on average (8%), and missed our mark on the changes between like reactions (0.28 eV off, or about 100% of their mean size). On those molecules ωB97M-V (7%) and CCSD(T) (5%) met our marks. The highest step of one atom's removal didn't predict the measured activation energies of eight whole etches of Si and SiO₂, and missed our mark. Three of those, all by halogens or their atoms, had a stage for which no path to a stable product was found, and the other five were off by 0.8 eV on average (about 80%). These checks, and any counts of repeated searches, are from calculations in our DFT code, another code. The quickest 26 of 28 steps that were searched afresh in both codes had the same sort of outcome, though in one a search found only a part of the path. Their r²SCAN+rVV10 barriers and other energies differed by a mean 0.018 eV (under 2%), and by at most 0.05 eV but for two reaction energies (0.13 and 0.28 eV), whose searches probably found different products. The other 2 weren't compared. RPBE has no dispersion term, so can put a state that dispersion binds, as it does a large adsorbed molecule, far too high. The methods' agreement is therefore also counted without it."], "members": [{"member": "0, (*N)₂(*NH)Si(OH), bond to *N (a back bond)", "note": "Its own record lists a doubt.", "r²SCAN+rVV10": -0.77, "HSE06-D3(BJ)": -0.74, "rev-vdW-DF2": -0.74, "RPBE": -0.36}, {"member": "0, (*N)₂(*NH)Si(OH), bond to *NH (a back bond)", "note": "Its own record lists a doubt. The bond may stay as a dative one, so this is an addition across it.", "r²SCAN+rVV10": -0.74, "HSE06-D3(BJ)": -0.7, "rev-vdW-DF2": -0.68, "RPBE": -0.24}], "agreement": {"margin": 0.03, "all methods but RPBE": {"on_each_member's_sign": {"agree": 2, "disagree": 0}, "on_each_pair's_order": {"agree": 0, "disagree": 0, "too_close_to_tell": 1}}, "all methods": {"on_each_member's_sign": {"agree": 2, "disagree": 0}, "on_each_pair's_order": {"agree": 0, "disagree": 0, "too_close_to_tell": 1}}, "HSE06-D3(BJ) against r²SCAN+rVV10": {"on_each_member's_sign": {"agree": 2, "disagree": 0}, "on_each_pair's_order": {"agree": 0, "disagree": 0, "too_close_to_tell": 1}, "mean_difference": 0.035, "mean_absolute_difference_as_percent_of_the_mean_size": 4.6, "mean_absolute_difference_in_changes_between_members_as_percent_of_their_mean_size": 33.3}, "rev-vdW-DF2 against r²SCAN+rVV10": {"on_each_member's_sign": {"agree": 2, "disagree": 0}, "on_each_pair's_order": {"agree": 0, "disagree": 0, "too_close_to_tell": 1}, "mean_difference": 0.045, "mean_absolute_difference_as_percent_of_the_mean_size": 6.0, "mean_absolute_difference_in_changes_between_members_as_percent_of_their_mean_size": 100.0}, "RPBE against r²SCAN+rVV10": {"on_each_member's_sign": {"agree": 2, "disagree": 0}, "on_each_pair's_order": {"agree": 0, "disagree": 0, "too_close_to_tell": 1}, "mean_difference": 0.455, "mean_absolute_difference_as_percent_of_the_mean_size": 60.3, "mean_absolute_difference_in_changes_between_members_as_percent_of_their_mean_size": 300.0}}}]}